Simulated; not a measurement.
{"formula": "NH4VO2(SO4)·3H2O", "space_group": "P2_1", "property": "band gap under pressure", "method": {"name": "r²SCAN+rVV10, from cells of slightly less and more volume with the shape and atoms relaxed, at 0 K", "program": "dft", "known_error": "In our tests of r²SCAN on nine mostly stiff crystals without moments, the gap's dE/d ln V was on average 1.0 eV from the measured one and its dE/dP 7 meV per GPa, though a soft crystal's error per GPa can be many times that."}, "notes": ["Its molecules, chains or layers are only weakly bound to one another, so the modulus, and any slope per GPa, is rough.", "The remaining notes are on the crystal's structure and ground state.", "In our tests on thirteen oxides of pentavalent V, the gap in r²SCAN was from 13% narrower than the measured one to 30% wider, and more often wider."], "caution": "Some of these results are doubtful; see the notes after them.", "values": {"gap_slope_with_pressure_meV_per_GPa": -15.5, "gap_slope_with_log_volume_eV": 0.52, "least_direct_gap_slope_with_log_volume_eV": 0.49, "hydrostatic_bulk_modulus_GPa": 33.6}, "structure": {"cell": {"a": 6.178, "b": 9.669, "c": 6.612, "beta": 108.3}, "sites": [["N", "2a", 0.1908, 0.0016, 0.1738], ["H", "2a", 0.0385, 0.1192, 0.6603], ["H", "2a", 0.0696, 0.0027, 0.2502], ["H", "2a", 0.1151, 0.0212, 0.0144], ["H", "2a", 0.1827, 0.6218, 0.2595], ["H", "2a", 0.275, 0.5682, 0.6922], ["H", "2a", 0.267, 0.9056, 0.1914], ["H", "2a", 0.3123, 0.435, 0.8247], ["H", "2a", 0.3086, 0.0774, 0.2343], ["H", "2a", 0.382, 0.6977, 0.0668], ["H", "2a", 0.4698, 0.2083, 0.6978], ["V", "2a", 0.1179, 0.35, 0.3844], ["S", "2a", 0.4213, 0.8591, 0.7274], ["O", "2a", 0.0389, 0.2911, 0.146], ["O", "2a", 0.0564, 0.5627, 0.2754], ["O", "2a", 0.1862, 0.2114, 0.5369], ["O", "2a", 0.1831, 0.8819, 0.5794], ["O", "2a", 0.2119, 0.4754, 0.6931], ["O", "2a", 0.3737, 0.7213, 0.2069], ["O", "2a", 0.4342, 0.4029, 0.407], ["O", "2a", 0.4539, 0.7116, 0.7806], ["O", "2a", 0.4668, 0.9459, 0.9149]], "relaxed_in": "r²SCAN+rVV10", "starting_structure": "a calculated one from the Materials Project"}, "ground_state": {"method": "r²SCAN+rVV10", "program": "dft", "energy_above_hull_meV_per_atom": 10, "band_gap_eV": 3.3, "magnetic_order": "none"}, "notes_on_the_results": {"notes": ["With 2% less and more volume (steps of 0.02 in ln V), and the shape and atoms relaxed, the pressure changes by +0.71 and −0.64 GPa, which is a bulk modulus of 33.6 GPa. Each 1% of volume changes a by 0.09%, b by 0.48% and c by 0.41%, and the angles too.", "The r²SCAN+rVV10 gap changes by −12 meV when squeezed and by +9 meV when stretched, so dE/d ln V is 0.52 eV and dE/dP is −15.5 meV per GPa.", "The least direct gap changes by −11 meV when squeezed and by +9 meV when stretched, so its dE/d ln V is 0.49 eV and its dE/dP is −14.6 meV per GPa.", "A slope of under 1 eV in the volume is within the method's error, so even its sign is unsure."]}, "run_times": {"this_property": ["r²SCAN+rVV10 relaxation in a fixed cell, 7 runs (44 atoms, 100 k-points): from 31 s (1 step) to 82 s (8 steps) on 16 vCPUs (AMD EPYC), summing to 6.9 min.", "r²SCAN+rVV10 single point with band energies, 3 runs (44 atoms, 24 k-points, bands at 36 k-points): 13 to 18 s each on 16 vCPUs (AMD EPYC), summing to 47 s.", "Together these used 2.1 vCPU-hours."]}}